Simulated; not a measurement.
{"formula": "MgGa2Se4", "space_group": "I-42m", "property": "Bader charges", "method": {"name": "r²SCAN+rVV10, with Bader's analysis of the density", "program": "our DFT code", "known_error": "In our tests on over 100 crystals, our DFT code's and VASP's mean charges of an element differed by 0.01 e in the median, and by about 0.3 e at most, in perchlorates, where our DFT code's match a calculation with all the electrons."}, "notes": ["A Bader charge is not an oxidation state: in a salt it's usually smaller, and in an alloy it also counts how the atoms share the space.", "Our own script averages the atoms' charges, and gives any maximum of the density on a bond between two like atoms of a non-metal or metalloid to those atoms.", "The remaining notes are on the crystal's structure and ground state.", "The gap in r²SCAN+rVV10 is typically 20 to 30% too narrow, by our tests."], "caution": "The crystal's structure or ground state is in some doubt; see the notes after the results.", "values": {"mean_charges_e": {"Mg": 1.64, "Ga": 1.09, "Se": -0.95}, "mean_basin_volumes_Å3": {"Mg": 6.8, "Ga": 14.6, "Se": 34.5}}, "structure": {"cell": {"a": 5.457, "c": 11.683}, "sites": [["Mg", "2a", 0, 0, 0], ["Ga", "4d", 0, 0.5, 0.25], ["Se", "8i", 0.2281, 0.2281, 0.375]], "relaxed_in": "r²SCAN+rVV10", "starting_structure": "a calculated one from the Alexandria database"}, "ground_state": {"method": "r²SCAN+rVV10", "program": "our DFT code", "energy_above_hull_meV_per_atom": 17, "magnetic_order": "none"}, "notes_on_the_results": {"notes": ["The remaining notes are on the crystal's structure and ground state.", "The crystal lies 17 meV per atom above another structure of this formula, one built by analogy with a form of ZnGa₂Se₄, in space group I-4."]}, "run_times": {"this_property": ["Our DFT code, r²SCAN+rVV10 single point with Bader charges (7 atoms, 245 k-points): 21 s on 4 vCPUs (AMD EPYC)."]}}